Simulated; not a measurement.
{"material": "amorphous SiO₂/largely crystalline HfO₂ with an oxide layer of 50% La and 50% Na, at 10.9×10¹⁴ cations/cm²", "family": "thinner and thicker dipole layers between amorphous silica and largely crystalline hafnia", "design": {"dopant": "Na", "codopant": "La", "share": 50, "cations": 12}, "added_cations_1e14_per_cm2": {"La": 5.44, "Na": 5.44}, "method": "Learned potentials made this structure. NEP89 quenched the two films, and PET-MAD relaxed them, and then, with every mass set to 25 u, melted the middle of the stack at 5000 K, held it at 3200 K for 4.5 ps, cooled it to 1400 K in 9 ps and then to 100 K, and relaxed it. r²SCAN at 500 eV (PAW, Γ point, dipole correction) then relaxed it for up to 12 steps, towards 0.12 eV/Å. Atoms tagged 0 stayed where the potentials put them, and those tagged 2 moved as one body. The undoped stacks' and crystalline oxides' values were calculated beforehand in the DFT code, with the same PAW files. A threshold shift is the vacuum step of a blank, which is the same stack with a layer of HfO₂, less this stack's. The blank's layer has as many cations as this one. What HSE06 adds to the blank is taken from a blank with eight. No cell was tested for whether bonds still join the silica to the hafnia.", "check_against_measurements": "At this dose the method failed its check. With La, Al and Y, mean shifts from the blank were 0.37 V off, where predicting no shift gives 0.29, though the three came out in the measured order. From the stack with no layer, which wasn't the check's zero, they were 0.20 V off. The measured values were interpolated or scaled from other doses, and the other elements and quantities are unchecked at this one. Measured with La alone, in other stacks: −55 mV for each 10¹⁴/cm² (Suarez-Segovia et al., IEEE Electron Device Letters), and −0.35 V from a cap of unknown dose (Sato et al., VLSI Symposium 2008). No measured shift was compared for Na.", "limits": "There is no silicon channel, gate metal or fixed charge, and the layer was put at the interface by hand. The potentials have no explicit long-range electrostatics. PET-MAD's energies favour large dipoles more than r²SCAN's do, so it probably exaggerates differences between layers. The slab's free faces can set its gap. The melt's height is fixed by an assumed volume for each oxide, which the added thickness mostly repeats.", "note": "This is one small glass. Its step scatters from glass to glass by 0.6 to 1.2 V, depending on the layer, so only the mean of many is a prediction. A state's shares are as the DFT code divides it among the atoms, and another division would give other shares.", "zero_of_the_shifts": "The blank only adds HfO₂ to HfO₂, which should shift nothing, yet its vacuum step lies 0.41 ± 0.05 V from that of the stack with no layer, for an unknown cause. So the zero of these shifts is unsure by about that much, and those from the blank were mostly more negative than the measured ones.", "threshold_shift_of_all_cells_V": {"mean": -1.613, "standard_error": 0.081, "cells": 126, "mean_from_the_stack_with_no_layer": -1.198}, "r2SCAN": {"vacuum_step_hafnia_less_silica_eV": 0.523, "slab_gap_eV": 3.541, "highest_filled_state_shares": {"O": 0.9, "Si": 0.0, "Hf": 0.03, "Na": 0.0, "La": 0.07}, "lowest_empty_state_shares": {"O": 0.64, "Si": 0.17, "Hf": 0.01, "Na": 0.14, "La": 0.04}, "threshold_shift_V": -2.468, "largest_force_left_eV_per_angstrom": 0.081, "dopants": {"La": {"effective_coordination_number": 5.26, "oxygen_bond_angstrom": 2.397, "share_of_its_oxygens_on_Si": 0.08, "share_of_its_oxygens_on_Hf": 0.85}, "Na": {"effective_coordination_number": 3.92, "oxygen_bond_angstrom": 2.358, "share_of_its_oxygens_on_Si": 0.48, "share_of_its_oxygens_on_Hf": 0.52}}, "Si_O_Si_bridges": 45, "oxygens_on_one_Si": 6, "O_O_bonds": 0}, "structure_from_the_learned_potentials": {"cell_angstrom": [10.5, 10.5, 30.0], "elements": "O O O O O Si Si O O O O O O O Si O O Si O O O Si Si Si Si O O Si O O O Si O Si O O O O O O O Si O O O Si O Si O O Si Si O O Si O Si O O Si Si O O O Si O Si O O Si O Si Hf Hf Hf Hf Hf O O O O Hf O O Hf O Hf Hf Hf O O O O Hf O Hf O O O O O O O O O O O O O O O Hf Hf O Hf O Hf O O O Hf O Hf O O O O Hf O Hf O Hf Hf Hf O O O O O O O O O Hf Na La O Na O La Na La O Na La O La La Na Na O O O O O O O O", "tags": "111011110011111000011110100010110000011011011000010000010010110001100001212121212122212122111222111222212211211212212212111122111111212212212211111111111111111111111111", "positions_angstrom": [[3.412, 8.946, 13.034], [2.353, 8.309, 10.661], [2.176, 4.665, 10.082], [6.349, 4.383, 5.774], [6.986, 8.966, 9.323], [3.202, 7.762, 11.936], [1.922, 3.92, 11.539], [4.693, 7.353, 11.394], [3.03, 7.819, 6.126], [0.044, 4.913, 8.504], [10.303, 0.247, 10.03], [8.231, 4.012, 11.967], [8.208, 10.078, 11.424], [5.977, 5.135, 11.577], [4.184, 10.327, 13.322], [4.617, 9.996, 6.294], [5.6, 1.878, 5.78], [1.66, 4.864, 8.561], [2.139, 3.711, 7.528], [2.255, 6.722, 12.636], [7.363, 7.496, 11.47], [6.658, 3.657, 11.601], [2.492, 9.206, 9.346], [7.954, 4.515, 6.038], [6.048, 6.607, 10.942], [3.749, 8.804, 8.475], [10.024, 2.492, 7.46], [2.183, 3.877, 5.907], [6.543, 2.907, 10.1], [4.959, 3.397, 7.853], [1.825, 2.29, 11.194], [9.558, 3.257, 11.434], [3.728, 3.622, 5.478], [8.817, 10.15, 6.174], [9.662, 0.844, 5.442], [1.021, 2.878, 5.312], [1.15, 9.013, 8.473], [2.96, 4.129, 12.697], [6.289, 6.5, 9.338], [2.187, 6.271, 7.965], [0.31, 4.174, 11.87], [3.064, 1.383, 10.763], [5.723, 0.973, 8.253], [9.458, 8.354, 9.906], [3.864, 0.807, 12.053], [6.803, 7.678, 8.325], [1.872, 5.429, 5.499], [10.202, 9.527, 8.957], [5.679, 7.827, 7.156], [5.765, 10.174, 13.539], [5.149, 3.364, 6.226], [10.038, 2.383, 5.832], [9.385, 9.998, 7.675], [8.171, 4.303, 7.654], [5.798, 0.552, 6.671], [4.133, 2.281, 9.994], [9.48, 3.697, 8.402], [8.848, 3.365, 5.292], [9.515, 1.762, 12.117], [4.233, 8.568, 6.961], [7.995, 8.714, 10.58], [9.33, 3.065, 9.856], [7.244, 10.468, 6.291], [8.555, 5.945, 5.522], [9.135, 7.288, 6.241], [2.612, 0.239, 9.762], [5.399, 2.398, 9.026], [8.223, 7.359, 7.6], [0.26, 7.228, 6.418], [1.817, 6.752, 6.454], [8.934, 8.699, 5.439], [9.78, 0.214, 11.591], [0.868, 1.266, 24.272], [6.747, 4.639, 20.662], [3.462, 3.017, 23.187], [1.803, 8.027, 20.592], [8.71, 6.516, 23.164], [5.818, 2.744, 20.539], [2.346, 4.765, 22.892], [7.754, 6.518, 20.864], [7.591, 4.767, 22.879], [5.557, 10.19, 15.708], [4.833, 3.021, 24.66], [7.275, 10.011, 24.697], [6.127, 1.265, 24.283], [8.391, 10.09, 21.12], [3.463, 6.518, 23.184], [9.444, 3.131, 19.204], [8.708, 10.016, 23.163], [2.019, 3.014, 24.708], [5.571, 8.082, 19.28], [7.341, 4.21, 15.706], [7.267, 0.55, 16.022], [6.128, 4.766, 24.28], [10.077, 3.016, 24.639], [0.872, 4.764, 24.274], [0.694, 6.418, 19.959], [4.589, 9.717, 17.406], [2.561, 4.188, 18.848], [4.872, 1.273, 22.702], [4.873, 8.267, 22.7], [7.276, 6.516, 24.695], [2.018, 6.517, 24.701], [4.751, 5.626, 16.474], [7.592, 8.266, 22.876], [10.12, 1.27, 22.682], [1.222, 10.455, 16.615], [3.082, 3.106, 21.11], [10.12, 8.27, 22.684], [8.295, 3.103, 21.086], [8.31, 8.663, 18.868], [6.129, 8.264, 24.279], [1.837, 4.752, 20.624], [7.276, 3.018, 24.697], [0.871, 8.267, 24.272], [5.93, 10.281, 20.433], [3.461, 10.02, 23.183], [4.832, 10.02, 24.655], [3.033, 8.144, 18.963], [2.017, 10.017, 24.704], [4.28, 9.813, 19.434], [3.002, 6.445, 21.138], [7.232, 1.286, 20.686], [6.924, 6.561, 17.43], [10.078, 6.518, 24.638], [4.832, 6.518, 24.66], [0.079, 7.76, 17.055], [7.184, 8.488, 20.435], [10.262, 4.301, 17.844], [6.249, 4.567, 17.34], [3.405, 1.154, 19.107], [5.02, 7.488, 17.329], [8.709, 3.017, 23.164], [4.213, 3.061, 19.263], [2.344, 1.269, 22.889], [10.12, 4.765, 22.686], [0.832, 9.376, 19.359], [2.347, 8.27, 22.891], [4.87, 4.771, 22.701], [5.287, 4.944, 19.353], [10.076, 10.022, 24.637], [7.591, 1.266, 22.886], [3.005, 9.802, 21.066], [1.703, 8.769, 17.418], [1.708, 5.726, 17.514], [3.135, 5.818, 14.668], [9.913, 1.782, 15.668], [7.262, 6.558, 15.153], [8.087, 1.518, 18.93], [8.047, 2.36, 14.713], [6.318, 0.745, 11.623], [9.159, 6.512, 18.419], [2.997, 7.584, 16.374], [4.18, 2.67, 13.788], [1.285, 2.587, 16.752], [5.093, 2.915, 17.474], [1.406, 1.136, 20.53], [9.3, 10.447, 17.557], [1.109, 0.018, 14.407], [0.329, 7.599, 11.834], [1.911, 4.406, 15.62], [7.78, 4.423, 18.923], [3.742, 0.507, 14.723], [0.398, 3.349, 20.56], [0.138, 1.601, 18.588], [6.184, 2.695, 12.763], [5.849, 8.269, 15.646], [0.108, 9.816, 12.564]]}, "structure_after_r2SCAN": {"cell_angstrom": [10.5, 10.5, 30.0], "elements": "O O O O O Si Si O O O O O O O Si O O Si O O O Si Si Si Si O O Si O O O Si O Si O O O O O O O Si O O O Si O Si O O Si Si O O Si O Si O O Si Si O O O Si O Si O O Si O Si Hf Hf Hf Hf Hf O O O O Hf O O Hf O Hf Hf Hf O O O O Hf O Hf O O O O O O O O O O O O O O O Hf Hf O Hf O Hf O O O Hf O Hf O O O O Hf O Hf O Hf Hf Hf O O O O O O O O O Hf Na La O Na O La Na La O Na La O La La Na Na O O O O O O O O", "tags": "111011110011111000011110100010110000011011011000010000010010110001100001212121212122212122111222111222212211211212212212111122111111212212212211111111111111111111111111", "positions_angstrom": [[3.238, 8.983, 12.727], [2.301, 7.892, 10.514], [2.185, 4.645, 10.064], [6.349, 4.383, 5.774], [6.973, 8.969, 9.306], [3.157, 7.604, 11.889], [1.887, 3.821, 11.47], [4.685, 7.281, 11.397], [3.03, 7.819, 6.126], [0.044, 4.913, 8.504], [10.268, 0.267, 9.994], [8.202, 3.971, 11.951], [8.154, 10.09, 11.396], [5.988, 5.099, 11.58], [4.01, 10.256, 13.326], [4.617, 9.996, 6.294], [5.6, 1.878, 5.78], [1.66, 4.864, 8.561], [2.139, 3.711, 7.528], [2.245, 6.609, 12.693], [7.355, 7.48, 11.438], [6.632, 3.602, 11.62], [2.475, 9.028, 9.401], [7.954, 4.515, 6.038], [6.048, 6.566, 10.938], [3.749, 8.804, 8.475], [10.024, 2.492, 7.46], [2.183, 3.877, 5.907], [6.474, 2.9, 10.098], [4.959, 3.397, 7.853], [1.726, 2.233, 11.009], [9.527, 3.218, 11.437], [3.728, 3.622, 5.478], [8.817, 10.15, 6.174], [9.662, 0.844, 5.442], [1.021, 2.878, 5.312], [1.15, 9.013, 8.473], [2.951, 3.926, 12.615], [6.286, 6.489, 9.322], [2.187, 6.271, 7.965], [0.296, 4.135, 11.837], [3.01, 1.299, 10.839], [5.723, 0.973, 8.253], [9.439, 8.357, 9.887], [3.751, 0.964, 12.242], [6.803, 7.678, 8.325], [1.872, 5.429, 5.499], [10.202, 9.527, 8.957], [5.679, 7.827, 7.156], [5.593, 10.06, 13.54], [5.149, 3.364, 6.226], [10.038, 2.383, 5.832], [9.385, 9.998, 7.675], [8.171, 4.303, 7.654], [5.798, 0.552, 6.671], [4.074, 2.087, 9.937], [9.48, 3.697, 8.402], [8.848, 3.365, 5.292], [9.509, 1.718, 12.095], [4.233, 8.568, 6.961], [7.979, 8.71, 10.571], [9.306, 3.06, 9.845], [7.244, 10.468, 6.291], [8.555, 5.945, 5.522], [9.135, 7.288, 6.241], [2.627, -0.056, 10.107], [5.355, 2.372, 9.034], [8.223, 7.359, 7.6], [0.26, 7.228, 6.418], [1.817, 6.752, 6.454], [8.934, 8.699, 5.439], [9.747, 0.183, 11.552], [0.462, 0.6, 24.207], [6.349, 3.967, 20.596], [3.056, 2.35, 23.122], [1.404, 7.365, 20.558], [8.305, 5.85, 23.099], [5.411, 2.079, 20.46], [1.94, 4.098, 22.826], [7.343, 5.845, 20.789], [7.185, 4.101, 22.814], [5.277, 9.649, 15.713], [4.427, 2.354, 24.595], [6.869, 9.344, 24.632], [5.721, 0.598, 24.218], [7.985, 9.424, 21.054], [3.057, 5.852, 23.119], [9.048, 2.45, 19.131], [8.303, 9.35, 23.098], [1.614, 2.347, 24.643], [5.187, 7.426, 19.202], [6.995, 3.453, 15.712], [7.034, -0.124, 16.081], [5.722, 4.1, 24.215], [9.672, 2.349, 24.574], [0.466, 4.097, 24.209], [0.306, 5.752, 19.883], [4.345, 9.105, 17.377], [2.157, 3.528, 18.781], [4.467, 0.606, 22.637], [4.467, 7.6, 22.635], [6.87, 5.85, 24.63], [1.612, 5.85, 24.636], [4.517, 5.034, 16.196], [7.186, 7.599, 22.811], [9.714, 0.603, 22.617], [0.868, 9.747, 16.595], [2.678, 2.439, 21.034], [9.714, 7.604, 22.619], [7.886, 2.438, 21.017], [7.905, 7.976, 18.826], [5.723, 7.597, 24.214], [1.425, 4.094, 20.565], [6.87, 2.351, 24.632], [0.466, 7.601, 24.206], [5.516, 9.604, 20.419], [3.055, 9.353, 23.118], [4.426, 9.353, 24.59], [2.641, 7.528, 18.948], [1.611, 9.35, 24.639], [3.89, 9.162, 19.391], [2.589, 5.784, 21.076], [6.822, 0.615, 20.645], [6.559, 5.914, 17.346], [9.673, 5.851, 24.573], [4.426, 5.851, 24.595], [-0.277, 7.008, 16.973], [6.776, 7.824, 20.391], [9.865, 3.605, 17.767], [5.86, 3.908, 17.276], [3.008, 0.498, 19.016], [4.727, 6.899, 17.227], [8.303, 2.35, 23.099], [3.819, 2.411, 19.199], [1.938, 0.602, 22.824], [9.714, 4.098, 22.621], [0.392, 8.683, 19.299], [1.941, 7.603, 22.826], [4.464, 4.104, 22.636], [4.896, 4.284, 19.264], [9.67, 9.356, 24.572], [7.185, 0.599, 22.82], [2.589, 9.157, 21.012], [1.291, 8.075, 17.418], [1.2, 5.001, 17.437], [2.722, 5.339, 14.69], [9.748, 1.172, 15.456], [6.712, 5.78, 15.036], [7.68, 0.836, 18.888], [7.807, 1.662, 14.694], [6.148, 0.651, 11.609], [8.756, 5.829, 18.379], [2.693, 6.97, 16.404], [4.149, 2.553, 14.04], [1.027, 1.894, 16.742], [4.668, 2.291, 17.381], [1.035, 0.501, 20.483], [8.938, 9.726, 17.599], [0.875, -0.416, 14.431], [0.288, 7.469, 11.835], [1.648, 3.689, 15.516], [7.379, 3.752, 18.847], [3.508, 0.159, 14.804], [-0.012, 2.695, 20.495], [-0.251, 0.93, 18.536], [6.138, 2.607, 12.737], [5.504, 7.726, 15.504], [0.048, 9.694, 12.453]]}, "run_times": ["melt and quench of 2 cells with the learned potential PET-MAD, 64 runs (168 atoms): 3,001 to 10,819 s each on 4 vCPUs (AMD EPYC, Intel Xeon).", "r²SCAN relaxation, 126 runs (168 atoms): 140 to 1,086 s each on 16 vCPUs (AMD EPYC, Intel Xeon).", "HSE06 single point, 4 runs (168 atoms): 629 to 934 s each on 16 vCPUs (AMD EPYC, Intel Xeon)."]}